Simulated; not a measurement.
{"material": "amorphous Ti₆₀Si₄₀", "nominal_atomic_percent": {"Si": 40, "Ti": 60}, "how_its_cells_were_made": "The learned potential PET-MAD-S 1.6 cooled 6 melts of about 100 atoms (starting temperature 2100 to 2300 K) at 23 to 26 K/ps, with its pressure corrected to DFT's, to 45% of their starting temperature, and then to 300 K in a few ps. VASP, in r²SCAN at one k-point, without spin, then relaxed each glass's atoms and volume at 0 K. So fast a quench leaves more disorder than a real glass has, and the composition may really crystallise or unmix.", "cells": 6, "density": {"method": "The volume that VASP's r²SCAN gave after the learned potential's quench.", "known_error": "Against 31 measured amorphous metals it was 3% high on average, and its root-mean-square error in a change was 9%.", "g_per_cm3": 4.27}, "resistivity": {"method": "Calculated by the Kubo–Greenwood formula, in r²SCAN without spin, by our plane-wave PAW DFT code, at 500 eV on a shifted 3×3×3 mesh. The formula's delta function is broadened to a half-width of 0.1 eV at 1/e of its height. The cells' conductivities are averaged over the axes and then over the cells. The structure is VASP's relaxed one, with no thermal motion, so the temperature enters only by the Fermi function. Spin–orbit coupling, localisation beyond the cell, and a real sample's impurities, voids and surfaces are left out.", "known_error": "It narrowly missed our bar on 93 measured amorphous metals with under 40% of Mn, Fe and Co. It was about 10% low on average, and the root-mean-square error of the logarithm was 26% (32% among films), against 53% for one constant. By a split made afterwards, the 71 that are based on transition metals give 21% against 28%, with 83% of clearly different pairs in the right order, where our bar is 85%. All ten that measure over 300 µΩ cm came out at 0.4 to 0.7 of that. Only one of the 93 held nitrogen, and none was a boride or phosphide of an early transition metal.", "numerical_tests": "In tests on other cells, a 4×4×4 mesh moved seven resistivities by −2 to +7%. In PBEsol, 200 atoms moved three glasses' by about 1%, and raised a better conductor's by 19%. Our own sum on VASP's matrix elements agreed within 3% in three cells, in r²SCAN and PBEsol.", "cautions": ["Some of these results are doubtful; see the notes after them."], "at_300_k_microohm_cm": 213.0, "its_standard_error_over_the_cells": 4.0, "by_cell_microohm_cm": {"1": 225.0, "2": 219.0, "3": 204.0, "4": 198.0, "5": 220.0, "6": 215.0}, "at_other_broadenings_microohm_cm": {"0.05 eV": 224.0, "0.2 eV": 208.0, "0.4 eV": 202.0}, "notes_on_the_results": {"cautions": ["In cells 1, 5 and 6, the program found no broadening at which the conductivity is level at 300 K.", "The ten checked alloys that were calculated at over 200 µΩ cm came out at 0.5 to 1.4 of their measured values, and mostly too low."]}}, "thermal_conductivity": {"method": "The electrons' part is from the same Kubo–Greenwood sums, in r²SCAN without spin, by our plane-wave PAW DFT code. The vibrations' part is by the harmonic theory of Allen and Feldman, in r²SCAN without spin, by our plane-wave PAW DFT code. That relaxed the atoms of cells 1 and 2 again, and found the force constants by perturbation theory, at 500 eV and Γ with the levels smeared by 0.2 eV. They were interpolated to 4×4×4 wavevectors, and the theory's delta function was given a standard deviation of 0.8 to 0.82 meV. The structure is frozen at every temperature. Anharmonicity and the long free paths of sound waves are left out.", "known_error": "It failed our check on 17 totals from laboratories, with a root-mean-square error of the logarithm of 44%, against 42% for a guess from one resistivity for all. Without one paper's three Fe–Sn films, whose values are indirect, those are 27 and 39%. By a split made afterwards, the seven non-magnetic ones, all bulk glasses of Zr or Pd, give 9 and 15%, but are too few to judge by. The electrons' part has the resistivity's error. In five non-magnetic glasses the vibrations' part was 0.4 to 0.8 of what the measured total leaves after the Wiedemann–Franz law. Only room temperature was compared.", "total_at_300_k_w_per_m_k": 4.26, "electrons_part_at_300_k_w_per_m_k": 3.45, "their_lorenz_number_v2_per_k2": 2.45e-08, "vibrations_part_at_300_k_w_per_m_k": 0.81, "total_by_temperature_w_per_m_k": {"100 K": 1.67, "150 K": 2.39, "200 K": 3.04, "250 K": 3.66, "300 K": 4.26, "400 K": 5.47, "500 K": 6.67, "600 K": 7.88}}, "thermopower": {"method": "The same Kubo–Greenwood sums, in r²SCAN without spin, by our plane-wave PAW DFT code.", "known_error": "It isn't converged in the mesh or the broadening, and halving or doubling that flipped its sign in about a third of 270 alloys. In three papers' nine glasses, eight of them based on Ca or Ga, its sign was right, and its root-mean-square error was 4 µV/K, against 6 for guessing zero. It didn't follow their changes with composition.", "at_300_k_microvolt_per_k": 0.6, "its_standard_error_over_the_cells": 1.0, "at_other_broadenings_microvolt_per_k": {"0.05 eV": -0.7, "0.2 eV": 0.7}}, "density_of_states": {"method": "Our sums over the same levels, in r²SCAN without spin, by our plane-wave PAW DFT code, each broadened by exp(−x²/s²) with s = 0.15 eV, and counting both spins.", "known_error": "It wasn't checked against measurements. A measured Sommerfeld coefficient is larger than the bare one, by the electrons' coupling to vibrations and spins.", "at_the_fermi_level_per_ev_and_atom": 0.73, "bare_sommerfeld_coefficient_mj_per_k2_and_mole_of_atoms": 1.7, "by_depth_below_the_fermi_level_per_ev_and_atom": {"0.5 eV": 0.91, "1 eV": 0.86, "1.5 eV": 0.61, "2 eV": 0.66, "2.5 eV": 0.7, "3 eV": 0.58, "3.5 eV": 0.47, "4 eV": 0.4, "4.5 eV": 0.36, "5 eV": 0.32, "5.5 eV": 0.12, "6 eV": 0.0, "6.5 eV": 0.12, "7 eV": 0.17, "7.5 eV": 0.2, "8 eV": 0.21}}, "thermodynamics": {"method": "Our harmonic sums over the modes of cells 1 and 2, in r²SCAN without spin, by our plane-wave PAW DFT code, at constant volume and with no part for electrons or spins.", "known_error": "They weren't checked against measurements. They leave out anharmonicity, expansion, the glass transition and the configurational entropy.", "heat_capacity_j_per_g_k": {"100 K": 0.259, "150 K": 0.39, "200 K": 0.469, "250 K": 0.516, "300 K": 0.545, "400 K": 0.577, "500 K": 0.593, "600 K": 0.603}, "vibrational_entropy_at_300_k_j_per_k_and_mole_of_atoms": 24.1, "zero_point_energy_mev_per_atom": 47.2}, "run_times": ["r²SCAN ground state and Kubo–Greenwood sums in our DFT code, 6 runs (100 atoms): 152 to 177 s each on 16 vCPUs (AMD EPYC).", "r²SCAN relaxation, perturbation theory and Allen–Feldman sums in our DFT code, 2 runs (100 atoms): 536 to 574 s each on 16 vCPUs (AMD EPYC)."]}